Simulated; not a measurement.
{"formula": "TaSe2", "space_group": "R-3m", "property": "magnetic ground state among collinear orders", "method": {"name": "r²SCAN+rVV10", "program": "dft", "known_error": "On metals with no moment on V to Ni or in an f shell in our tests, it told rightly whether a magnet has a net moment or is an antiferromagnet in 4 of 7, gave moments to 7 of 18 that have no magnetic order, and made weak magnets' moments several times too large. Its competing phases and elements may have used any of our builds. Put on one zero, their energies agreed within 0.13 meV per atom in nine of ten, but about one magnetic run in fifty ended in another state."}, "notes": ["The values leave out spin–orbit coupling.", "A crystal with this formula and space group has been made, but this one began from another, predicted structure, and needn't have the same arrangement of atoms."], "structure": {"cell": {"a": 3.482, "c": 38.211}, "sites": [["Ta", "6c", 0, 0, 0.0824], ["Se", "6c", 0, 0, 0.2081], ["Se", "6c", 0, 0, 0.3729]], "relaxed_in": "r²SCAN+rVV10", "starting_structure": "a calculated one from the Alexandria database"}, "values": {"magnetic_order": "none", "kind_of_order_is_decided_in_this_method": true, "net_moment_μB_per_formula_unit": 0.0}, "ground_state": {"method": "r²SCAN+rVV10", "program": "dft", "energy_above_hull_meV_per_atom": 31}, "notes_on_the_results": {"notes": ["The crystal lies 31 meV per atom above another structure of this formula, a measured one (COD 2310532) in space group P6_3/mmc.", "No lower state came from starting with parallel or opposed spins."]}}